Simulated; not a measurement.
{"formula": "C8H20CdI4N2", "space_group": "P2/c", "property": "electric field gradients and quadrupole couplings", "method": {"name": "r²SCAN+rVV10", "program": "dft", "known_error": "In our tests on 74 crystals, 83 quadrupole couplings of various elements lay typically 10% from the measured ones, and within 25% four times in five, though small ones can be far off."}, "notes": ["The gradients are for atoms at rest. Vzz is the tensor's principal value of largest size. A coupling is the size of eQVzz/h, for the isotope's tabulated quadrupole moment Q (Stone, IAEA, INDC(NDS)-0833, 2021). A site's number counts its element's sites in the structure's order.", "Spin–orbit coupling is left out, which can move the gradients at and beside I. In our tests it moved some heavy elements' by next to nothing, and Bi's in Bi₂Se₃ by over half.", "Our tests had no ²H, and no ¹⁴N in a molecule. Where water or a CH₃, NH₃ or NH₄ group turns, a measured coupling is an average, and can be far smaller.", "The remaining notes are on the crystal's structure and ground state.", "In a crystal of molecules, the gap in r²SCAN+rVV10 was typically 35 to 45% narrower than by G₀W₀ in our tests.", "With spin–orbit coupling a gap in r²SCAN+rVV10 is usually too narrow, so it needn't be nearer the real one than the gap without."], "caution": "The crystal's structure or ground state is in some doubt; see the notes after the results.", "values": {"sites": {"N": {"Vzz_1e21_V_per_m2": -0.56, "asymmetry": 0.73, "isotope": "14N", "quadrupole_coupling_size_MHz": 0.277, "highest_NQR_line_MHz": 0.258}, "H1": {"Vzz_1e21_V_per_m2": 2.74, "asymmetry": 0.09, "isotope": "2H", "quadrupole_coupling_size_MHz": 0.19, "highest_NQR_line_MHz": 0.147}, "H2": {"Vzz_1e21_V_per_m2": 2.71, "asymmetry": 0.09, "isotope": "2H", "quadrupole_coupling_size_MHz": 0.187, "highest_NQR_line_MHz": 0.145}, "H3": {"Vzz_1e21_V_per_m2": 2.72, "asymmetry": 0.09, "isotope": "2H", "quadrupole_coupling_size_MHz": 0.188, "highest_NQR_line_MHz": 0.145}, "H4": {"Vzz_1e21_V_per_m2": 2.68, "asymmetry": 0.09, "isotope": "2H", "quadrupole_coupling_size_MHz": 0.185, "highest_NQR_line_MHz": 0.143}, "H5": {"Vzz_1e21_V_per_m2": 2.72, "asymmetry": 0.1, "isotope": "2H", "quadrupole_coupling_size_MHz": 0.188, "highest_NQR_line_MHz": 0.145}, "H6": {"Vzz_1e21_V_per_m2": 2.57, "asymmetry": 0.09, "isotope": "2H", "quadrupole_coupling_size_MHz": 0.178, "highest_NQR_line_MHz": 0.137}, "H7": {"Vzz_1e21_V_per_m2": 2.59, "asymmetry": 0.08, "isotope": "2H", "quadrupole_coupling_size_MHz": 0.179, "highest_NQR_line_MHz": 0.138}, "H8": {"Vzz_1e21_V_per_m2": 2.66, "asymmetry": 0.09, "isotope": "2H", "quadrupole_coupling_size_MHz": 0.184, "highest_NQR_line_MHz": 0.142}, "H9": {"Vzz_1e21_V_per_m2": 2.6, "asymmetry": 0.07, "isotope": "2H", "quadrupole_coupling_size_MHz": 0.18, "highest_NQR_line_MHz": 0.138}, "H10": {"Vzz_1e21_V_per_m2": 2.58, "asymmetry": 0.07, "isotope": "2H", "quadrupole_coupling_size_MHz": 0.178, "highest_NQR_line_MHz": 0.137}, "Cd": {"Vzz_1e21_V_per_m2": 3.21, "asymmetry": 0.33}, "C1": {"Vzz_1e21_V_per_m2": 4.25, "asymmetry": 0.03}, "C2": {"Vzz_1e21_V_per_m2": 4.51, "asymmetry": 0.02}, "C3": {"Vzz_1e21_V_per_m2": 3.98, "asymmetry": 0.36}, "C4": {"Vzz_1e21_V_per_m2": 3.78, "asymmetry": 0.36}, "I1": {"Vzz_1e21_V_per_m2": 35.9, "asymmetry": 0.04, "Vzz_axis": "along its bonds to Cd and H", "isotope": "127I", "quadrupole_coupling_size_MHz": 597, "highest_NQR_line_MHz": 179}, "I2": {"Vzz_1e21_V_per_m2": 33.3, "asymmetry": 0.18, "Vzz_axis": "towards a neighbouring Cd", "isotope": "127I", "quadrupole_coupling_size_MHz": 554, "highest_NQR_line_MHz": 165}}}, "structure": {"cell": {"a": 9.66, "b": 7.709, "c": 14.503, "beta": 124.65}, "sites": [["N", "4g", 0.3614, 0.2157, 0.1283], ["H", "4g", 0.131, 0.0983, 0.0764], ["H", "4g", 0.1286, 0.3299, 0.0738], ["H", "4g", 0.224, 0.2168, 0.2036], ["H", "4g", 0.2385, 0.1061, 0.9662], ["H", "4g", 0.2516, 0.3379, 0.9723], ["H", "4g", 0.386, 0.4879, 0.1489], ["H", "4g", 0.3877, 0.0566, 0.6485], ["H", "4g", 0.434, 0.2131, 0.0155], ["H", "4g", 0.4329, 0.0549, 0.3244], ["H", "4g", 0.4345, 0.3786, 0.3255], ["Cd", "2e", 0, 0.4985, 0.25], ["C", "4g", 0.2, 0.2154, 0.1206], ["C", "4g", 0.318, 0.2175, 0.0114], ["C", "4g", 0.466, 0.3742, 0.1886], ["C", "4g", 0.4664, 0.0578, 0.1886], ["I", "4g", 0.1894, 0.281, 0.7101], ["I", "4g", 0.224, 0.275, 0.4248]], "relaxed_in": "r²SCAN+rVV10", "starting_structure": "a measured one from the Crystallography Open Database"}, "ground_state": {"method": "r²SCAN+rVV10", "program": "dft", "energy_above_hull_meV_per_atom": 106, "magnetic_order": "none"}, "notes_on_the_results": {"notes": ["By Löwdin's projections, I1's p orbital along the axis of Vzz holds 1.76 electrons, and the two across it 1.96 each on average; I2's p orbital along the axis of Vzz holds 1.77 electrons, and the two across it 1.94 each on average. These counts move charge from anions to cations, so they compare only between sites with like neighbours, and to about 0.03 electron. In our tests an imbalance of under 0.2 electron followed the gradient poorly.", "The remaining notes are on the crystal's structure and ground state.", "The ground state's band edges weren't searched for again with spin–orbit coupling, so its gap with that may be too wide."]}, "run_times": {"this_property": ["r²SCAN+rVV10 single point with electric field gradients (70 atoms, 48 k-points): 31 s on 16 vCPUs (Intel Xeon).", "r²SCAN+rVV10 single point (70 atoms, 48 k-points): 58 s on 16 vCPUs (Intel Xeon).", "Together these used 24 vCPU-minutes."]}}